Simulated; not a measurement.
{"material": "amorphous SiO₂/largely crystalline HfO₂ with an oxide layer of 50% Sm and 50% V", "family": "dipole layers between amorphous silica and largely crystalline hafnia", "design": {"dopant": "Sm", "codopant": "V", "share": 50}, "added_cations_1e14_per_cm2": {"Sm": 3.63, "V": 3.63}, "method": "Learned potentials made this structure. NEP89 quenched the two films, and PET-MAD relaxed them, and then, with every mass set to 25 u, melted the middle of the stack at 5000 K, held it at 3200 K for 4.5 ps, cooled it to 1400 K in 9 ps and then to 100 K, and relaxed it. r²SCAN in our DFT code at 500 eV (PAW, Γ point, dipole correction) then relaxed it for up to 12 steps, towards 0.12 eV/Å. Atoms tagged 0 stayed where the potentials put them, and those tagged 2 moved as one body. The undoped stacks' and crystalline oxides' values were calculated beforehand in our DFT code, with the same PAW files. A threshold shift is the vacuum step of a blank, which is the same stack with a layer of HfO₂, less this stack's. The learned potential is poor for open 4f shells, so it melted Y in place of Sm, and only the DFT relaxation tells the two apart. There Sm is trivalent, with its 4f electrons held in the core, so their levels are left out of the gap.", "check_against_measurements": "This method missed its check: for six elements, differences between mean shifts were 0.32 V off, where 0.25 was allowed and predicting no change gives 0.44. That supports a large change's direction, and not its size. The other quantities are unchecked. No measured shift was compared for Sm. No measured shift was compared for V.", "limits": "There is no silicon channel, gate metal or fixed charge, and the layer was put at the interface by hand. The potentials have no explicit long-range electrostatics. PET-MAD's energies favour large dipoles more than r²SCAN's do, so it probably exaggerates differences between layers. The slab's free faces can set its gap. The melt's height is fixed by an assumed volume for each oxide, which the added thickness mostly repeats.", "note": "This is one small glass. Its step scatters from glass to glass by 0.6 to 1.2 V, depending on the layer, so only the mean of many is a prediction. A state's shares are as our DFT code divides it among the atoms, and another division would give other shares.", "caution": "Some of these results are doubtful; see the notes after them.", "zero_of_the_shifts": "The blank only adds HfO₂ to HfO₂, which should shift nothing, yet its vacuum step lies 0.26 ± 0.05 V from that of the stack with no layer, for an unknown cause. So the zero of these shifts is unsure by about that much, and those from the blank were mostly more negative than the measured ones. This layer's mean shift is negative from the blank and positive from the stack with no layer, so the calculation doesn't show which way it moves a threshold.", "threshold_shift_of_all_cells_V": {"mean": -0.241, "standard_error": 0.066, "cells": 127, "mean_from_the_stack_with_no_layer": 0.026}, "r2SCAN": {"vacuum_step_hafnia_less_silica_eV": -1.058, "slab_gap_eV": 2.266, "highest_filled_state_shares": {"O": 0.93, "Si": 0.0, "Hf": 0.03, "Sm": 0.03, "V": 0.01}, "lowest_empty_state_shares": {"O": 0.25, "Si": 0.0, "Hf": 0.03, "Sm": 0.01, "V": 0.71}, "threshold_shift_V": -0.55, "largest_force_left_eV_per_angstrom": 0.07, "dopants": {"Sm": {"effective_coordination_number": 5.99, "oxygen_bond_angstrom": 2.363, "share_of_its_oxygens_on_Si": 0.27, "share_of_its_oxygens_on_Hf": 0.55}, "V": {"effective_coordination_number": 3.96, "oxygen_bond_angstrom": 1.726, "share_of_its_oxygens_on_Si": 0.12, "share_of_its_oxygens_on_Hf": 0.5}}, "Si_O_Si_bridges": 44, "oxygens_on_one_Si": 8, "O_O_bonds": 0}, "structure_from_the_learned_potentials": {"cell_angstrom": [10.5, 10.5, 30.0], "elements": "O O O Si O Si O Si O O O Si Si O Si O Si O O Si O O O Si Si O O O Si Si O Si O Si O Si O Si O Si O O Si O Si O O O O Si O O O O O O O O O O Si O Si O Si O O O O O Si O Hf Hf O Hf O O O O O O Hf O Hf Hf O Hf O Hf O O O O O Hf Hf Hf O O Hf O Hf O O O O Hf Hf O O O Hf O O O Hf O O Hf O O O Hf O O O O O O Hf O Hf O O O Hf O O Hf O O Hf O Sm O V O V O O O Sm O O V O O Sm O V O Sm O O O O O", "tags": "111010011010001111101001000000111001010101100100101101010011110010001110222112122122121111221112111212121121212122121122212221212111212212121221111111111111111111111111", "positions_angstrom": [[2.625, 5.803, 10.133], [1.621, 4.108, 14.515], [4.476, 0.726, 10.046], [3.048, 6.274, 8.678], [5.957, 5.84, 10.166], [3.704, 4.766, 6.213], [3.866, 1.414, 7.723], [3.312, 10.256, 12.981], [3.309, 0.026, 14.55], [5.513, 8.206, 5.598], [7.358, 5.132, 12.546], [8.765, 9.824, 6.531], [5.03, 0.634, 8.54], [2.208, 0.648, 5.774], [0.999, 8.334, 11.895], [4.612, 9.588, 12.312], [5.65, 7.177, 9.309], [7.346, 9.331, 12.438], [8.356, 1.632, 10.097], [8.962, 6.721, 6.722], [3.492, 5.102, 12.525], [8.94, 5.704, 8.002], [10.147, 10.12, 5.686], [2.248, 5.605, 11.702], [7.987, 1.631, 8.518], [7.657, 6.452, 5.752], [0.04, 3.918, 9.159], [5.44, 9.821, 7.649], [5.764, 9.775, 6.042], [8.961, 4.293, 8.798], [1.846, 9.551, 12.65], [5.925, 8.64, 12.054], [2.018, 0.267, 9.96], [3.611, 1.467, 6.123], [2.461, 5.691, 5.61], [5.72, 7.376, 14.808], [8.666, 0.412, 7.721], [9.582, 1.015, 10.913], [1.766, 6.825, 7.857], [0.934, 9.752, 9.399], [6.324, 6.992, 7.796], [8.114, 4.433, 10.15], [3.038, 1.324, 10.513], [6.371, 1.542, 8.59], [6.106, 6.777, 6.19], [9.286, 0.503, 12.414], [8.414, 3.063, 7.868], [5.112, 5.533, 5.787], [1.156, 8.395, 10.264], [1.471, 6.856, 6.248], [6.019, 8.328, 10.441], [10.024, 10.283, 9.959], [4.819, 0.511, 5.446], [1.03, 4.519, 11.587], [8.879, 8.308, 7.127], [3.2, 1.254, 12.177], [3.632, 4.993, 7.834], [3.628, 3.132, 5.8], [1.626, 6.949, 12.353], [0.218, 2.12, 11.118], [8.843, 9.533, 12.976], [5.75, 7.486, 13.158], [1.202, 9.896, 6.193], [1.726, 8.403, 5.713], [6.764, 4.688, 11.038], [1.096, 9.805, 7.797], [4.09, 7.516, 8.877], [7.354, 10.024, 5.714], [6.245, 3.184, 14.0], [2.484, 2.82, 10.176], [0.923, 3.403, 10.442], [10.402, 6.494, 5.98], [4.126, 9.402, 24.12], [9.383, 9.397, 24.132], [5.273, 0.648, 24.554], [5.775, 7.859, 19.189], [3.982, 4.411, 20.242], [0.347, 2.396, 22.735], [1.644, 9.283, 16.224], [5.599, 5.9, 22.735], [5.269, 4.151, 24.549], [4.654, 1.934, 19.618], [4.122, 5.898, 24.119], [8.129, 2.397, 22.549], [5.895, 0.434, 18.689], [1.464, 0.648, 23.017], [6.818, 4.012, 20.858], [3.569, 9.497, 16.425], [1.918, 1.976, 16.357], [8.032, 5.755, 20.387], [0.35, 9.398, 22.736], [8.124, 5.9, 22.548], [2.041, 0.635, 20.816], [9.218, 5.703, 18.727], [9.552, 2.506, 18.59], [1.459, 7.647, 23.013], [5.564, 3.91, 19.141], [2.922, 2.515, 20.42], [6.879, 7.624, 20.91], [2.833, 0.653, 24.492], [3.033, 9.315, 20.32], [0.026, 7.643, 24.547], [2.621, 5.993, 20.416], [5.269, 7.649, 24.55], [6.962, 8.15, 15.534], [6.986, 2.454, 18.649], [8.087, 0.649, 24.51], [8.206, 9.322, 16.564], [4.124, 2.398, 24.121], [10.445, 9.02, 19.266], [2.872, 5.895, 22.53], [9.767, 0.248, 16.884], [1.46, 4.146, 23.014], [2.878, 9.409, 22.532], [9.525, 7.788, 17.291], [5.604, 9.401, 22.74], [8.337, 2.291, 20.327], [1.17, 6.16, 18.926], [2.83, 4.15, 24.488], [9.381, 2.394, 24.131], [0.344, 5.896, 22.731], [9.306, 7.402, 20.43], [8.084, 7.649, 24.505], [6.714, 4.149, 23.031], [0.026, 4.145, 24.549], [9.349, 4.088, 20.618], [2.877, 2.396, 22.531], [1.54, 4.219, 20.862], [2.83, 7.65, 24.482], [1.671, 2.616, 18.917], [8.647, 9.438, 20.476], [6.406, 5.836, 18.981], [9.378, 5.895, 24.13], [7.091, 0.612, 20.697], [8.083, 4.148, 24.505], [8.133, 9.406, 22.549], [0.211, 4.154, 19.061], [0.03, 0.646, 24.552], [1.793, 7.75, 20.978], [6.719, 0.65, 23.034], [4.437, 0.938, 17.047], [5.603, 2.399, 22.741], [6.714, 7.65, 23.032], [4.327, 7.949, 15.396], [4.352, 3.257, 12.814], [4.063, 2.704, 15.0], [0.842, 3.307, 15.659], [8.181, 4.164, 15.405], [7.046, 4.594, 14.249], [7.114, 0.486, 16.887], [7.536, 9.232, 18.777], [3.925, 7.303, 19.641], [0.676, 0.57, 18.631], [9.637, 0.685, 20.413], [9.957, 8.491, 12.383], [3.7, 2.417, 16.537], [10.116, 2.225, 15.075], [5.935, 5.755, 15.009], [0.611, 0.119, 15.063], [4.375, 3.704, 17.458], [10.211, 7.314, 18.761], [0.318, 4.254, 16.977], [8.453, 2.235, 16.699], [5.239, 9.097, 17.688], [5.77, 3.468, 11.253], [2.644, 9.888, 18.495], [9.071, 9.625, 14.583], [4.987, 9.642, 20.109]]}, "structure_after_r2SCAN": {"cell_angstrom": [10.5, 10.5, 30.0], "elements": "O O O Si O Si O Si O O O Si Si O Si O Si O O Si O O O Si Si O O O Si Si O Si O Si O Si O Si O Si O O Si O Si O O O O Si O O O O O O O O O O Si O Si O Si O O O O O Si O Hf Hf O Hf O O O O O O Hf O Hf Hf O Hf O Hf O O O O O Hf Hf Hf O O Hf O Hf O O O O Hf Hf O O O Hf O O O Hf O O Hf O O O Hf O O O O O O Hf O Hf O O O Hf O O Hf O O Hf O Sm O V O V O O O Sm O O V O O Sm O V O Sm O O O O O", "tags": "111010011010001111101001000000111001010101100100101101010011110010001110222112122122121111221112111212121121212122121122212221212111212212121221111111111111111111111111", "positions_angstrom": [[2.561, 5.794, 10.106], [2.072, 3.637, 14.253], [4.495, 0.731, 10.049], [3.048, 6.274, 8.678], [5.942, 5.838, 10.144], [3.704, 4.766, 6.213], [3.866, 1.414, 7.723], [3.149, 10.111, 12.82], [3.139, -0.298, 14.4], [5.513, 8.206, 5.598], [7.404, 5.094, 12.465], [8.765, 9.824, 6.531], [5.03, 0.634, 8.54], [2.208, 0.648, 5.774], [0.797, 8.235, 11.734], [4.379, 9.376, 12.11], [5.646, 7.16, 9.274], [7.126, 9.429, 12.326], [8.349, 1.623, 10.097], [8.962, 6.721, 6.722], [3.503, 5.306, 12.503], [8.94, 5.704, 8.002], [10.147, 10.12, 5.686], [2.207, 5.615, 11.678], [7.987, 1.631, 8.518], [7.657, 6.452, 5.752], [0.04, 3.918, 9.159], [5.44, 9.821, 7.649], [5.764, 9.775, 6.042], [8.961, 4.293, 8.798], [1.62, 9.482, 12.49], [5.797, 8.589, 11.916], [2.086, 0.142, 9.958], [3.611, 1.467, 6.123], [2.461, 5.691, 5.61], [5.563, 7.095, 14.559], [8.666, 0.412, 7.721], [9.571, 0.994, 10.899], [1.766, 6.825, 7.857], [0.935, 9.72, 9.375], [6.324, 6.992, 7.796], [8.081, 4.4, 10.12], [3.036, 1.276, 10.494], [6.371, 1.542, 8.59], [6.106, 6.777, 6.19], [9.245, 0.399, 12.367], [8.414, 3.063, 7.868], [5.112, 5.533, 5.787], [1.06, 8.296, 10.13], [1.471, 6.856, 6.248], [6.04, 8.347, 10.321], [10.049, 10.295, 9.935], [4.819, 0.511, 5.446], [1.087, 4.427, 11.608], [8.879, 8.308, 7.127], [3.12, 1.159, 12.154], [3.632, 4.993, 7.834], [3.628, 3.132, 5.8], [1.407, 6.886, 12.291], [0.204, 2.092, 11.13], [8.66, 9.419, 12.774], [5.705, 7.361, 12.937], [1.202, 9.896, 6.193], [1.726, 8.403, 5.713], [6.729, 4.667, 10.996], [1.096, 9.805, 7.797], [4.09, 7.516, 8.877], [7.354, 10.024, 5.714], [6.499, 2.957, 13.984], [2.45, 2.745, 10.113], [0.922, 3.359, 10.429], [10.402, 6.494, 5.98], [4.089, 9.078, 23.759], [9.346, 9.074, 23.771], [5.235, 0.326, 24.193], [5.729, 7.52, 18.841], [3.925, 4.099, 19.883], [0.309, 2.074, 22.375], [1.434, 9.119, 16.099], [5.561, 5.577, 22.374], [5.232, 3.828, 24.188], [4.64, 1.638, 19.349], [4.085, 5.575, 23.758], [8.091, 2.074, 22.188], [5.842, 0.122, 18.422], [1.426, 0.326, 22.657], [6.78, 3.695, 20.509], [3.416, 9.138, 16.229], [1.839, 1.641, 16.023], [8.003, 5.434, 20.017], [0.312, 9.075, 22.376], [8.087, 5.577, 22.188], [2.028, 0.306, 20.449], [9.187, 5.37, 18.344], [9.509, 2.274, 18.175], [1.421, 7.324, 22.653], [5.523, 3.595, 18.833], [2.876, 2.194, 20.07], [6.85, 7.301, 20.548], [2.795, 0.33, 24.132], [3.024, 8.959, 20.035], [-0.012, 7.32, 24.186], [2.565, 5.674, 20.06], [5.231, 7.326, 24.19], [6.827, 7.774, 15.321], [6.938, 2.142, 18.316], [8.05, 0.326, 24.15], [8.048, 9.042, 16.285], [4.086, 2.075, 23.761], [10.36, 8.696, 18.937], [2.834, 5.572, 22.17], [9.554, 0.04, 16.498], [1.423, 3.824, 22.654], [2.84, 9.086, 22.171], [9.455, 7.493, 16.943], [5.566, 9.078, 22.38], [8.316, 1.986, 19.953], [1.143, 5.876, 18.555], [2.792, 3.827, 24.127], [9.343, 2.071, 23.771], [0.306, 5.572, 22.371], [9.27, 7.062, 20.059], [8.046, 7.326, 24.144], [6.677, 3.826, 22.67], [-0.012, 3.822, 24.189], [9.32, 3.775, 20.258], [2.839, 2.073, 22.17], [1.484, 3.897, 20.496], [2.792, 7.328, 24.122], [1.682, 2.327, 18.529], [8.613, 9.114, 20.119], [6.377, 5.501, 18.621], [9.341, 5.572, 23.77], [7.054, 0.302, 20.343], [8.045, 3.825, 24.144], [8.095, 9.083, 22.188], [0.198, 3.846, 18.692], [-0.007, 0.323, 24.191], [1.739, 7.423, 20.629], [6.681, 0.327, 22.674], [4.23, 0.566, 16.948], [5.566, 2.076, 22.38], [6.676, 7.327, 22.671], [4.149, 7.616, 15.131], [4.29, 3.362, 12.938], [4.296, 2.059, 14.81], [0.946, 3.058, 15.299], [8.296, 4.288, 15.27], [7.116, 4.479, 14.125], [6.921, 0.176, 16.552], [7.477, 8.917, 18.433], [3.902, 6.963, 19.339], [0.655, 0.211, 18.161], [9.584, 0.387, 20.019], [9.719, 8.372, 12.092], [3.65, 2.03, 16.283], [10.124, 2.135, 14.687], [5.71, 5.449, 14.679], [0.516, -0.098, 14.682], [4.34, 3.35, 17.126], [10.154, 6.986, 18.384], [0.543, 4.042, 16.604], [8.275, 2.019, 16.266], [5.167, 8.751, 17.364], [5.701, 3.486, 11.246], [2.627, 9.43, 18.21], [8.899, 9.326, 14.355], [4.97, 9.297, 19.789]]}, "notes_on_the_results": {"known_limit": "Where our DFT code holds a lanthanide's 4f shell in the core, it uses pslibrary's PAW files with an added f projector. That projector was set by agreement with VASP, so a repeat in VASP isn't wholly independent. "}, "run_times": ["melt and quench of 2 cells with the learned potential PET-MAD, 64 runs (168 atoms): 2,203 to 5,305 s each on 4 vCPUs (AMD EPYC, Intel Xeon).", "r²SCAN relaxation in our DFT code, 128 runs (168 atoms): 153 to 782 s each on 16 vCPUs (AMD EPYC, Intel Xeon).", "HSE06 single point in our DFT code, 4 runs (168 atoms): 536 to 917 s each on 16 vCPUs (AMD EPYC)."]}